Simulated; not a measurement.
{"formula": "InP", "space_group": "F-43m", "property": "point defect", "of": {"defect": "W on In's site"}, "method": {"name": "HSE06 supercell at one k-point, with the atoms relaxed from where r²SCAN+rVV10 left them after a search in PBEsol, and corrected for its size, with r²SCAN+rVV10's changes of energy in a larger supercell of 128 atoms", "program": "VASP 6.6.1, with our DFT code for the band gap and the permittivities, our DFT code for the step to the valence-band top, and pydefect 0.10.1 for the correction", "known_error": "Twelve levels of V to Ni in five semiconductors, none an oxide or halide, lay 0.2 eV too near the valence band on average and up to 0.75; those tests had no larger supercell, no relaxation in the hybrid and no 4d or 5d guest. This method failed a later check on impurities of many sorts, though it would have passed without the cases in Ge. It missed 11 of 52 measured levels, and we allowed at most a fifth. With each missed one put at a band edge, it was off by 17% of the gap on average, and a guess of mid-gap by 24%. That leaves out 54 more, which it hadn't settled or hadn't been run for. Of the 33 in hosts other than Ge it missed 2, and was off by 9%, against that guess's 24%. Any check of this hybrid's levels against measurement, here or in the notes, used r²SCAN's step from the supercell's highest filled level to the valence-band top. None was repeated with the hybrid's own step, which is used here. That step is calculated in our DFT code, and is taken to be the same in VASP."}, "notes": ["Charges from +3 to −3 were calculated, in a supercell of 54 atoms whose images lie 12.5 Å apart. There, at one mean-value k-point, away from Γ, VASP relaxed 29 defect structures with PBEsol, and then, with r²SCAN+rVV10, the best at each charge that the defect held. A relaxation stops, often at its first step in the second functional, once it is predicted to gain under 4 meV more in the first or 8 meV in the second, and that gain is counted. One that runs out of steps may have up to 50 meV left. The size correction (after Kumagai and Oba) uses a static permittivity of 12.5.", "Where W has a partly filled d or f shell, its levels are less sure, since its starting structures and spins come from semilocal functionals, and a hybrid too can misplace such a shell.", "Each charge's spin was chosen at a k-point that splits degenerate levels, and in PBEsol unless another came close there, so a higher one may be the true one. Only the nearest neighbours are listed, so longer bonds may be left out.", "Spin–orbit coupling is left out, though it is strong in the 5d shell of W, so any level or spin that involves that shell is less sure."], "caution": "Some of these results are doubtful; see the notes after them.", "structure": {"cell": {"a": 5.886}, "sites": [["In", "4a", 0, 0, 0], ["P", "4c", 0.25, 0.25, 0.25]], "relaxed_in": "r²SCAN+rVV10", "starting_structure": "a measured one from the Crystallography Open Database"}, "values": {"host_band_gap_eV": 1.42, "stable_charges": [1, 0], "transition_levels": [{"charges": "+1/0", "above_valence_band_eV": 1.12, "below_conduction_band_eV": 0.29}], "capture_of_a_carrier": {"charge_before": 0, "captures": "hole", "zero_phonon_line_eV": 1.12, "relaxation_energy_eV": 0.11, "mean_phonon_energy_meV": null, "huang_rhys_factor": null, "classical_barrier_to_nonradiative_capture_eV": null, "emission_peak_if_radiative_eV": 1.01, "emission_width_at_300_K_eV": 0.18}}, "ground_state": {"method": "r²SCAN+rVV10", "program": "our DFT code", "energy_above_hull_meV_per_atom": 0, "magnetic_order": "none"}, "notes_on_the_results": {"notes": ["VASP then relaxed the perfect cell and seven of the defect's structures in HSE06, on the same lattice but without dispersion forces. The perfect cell's atoms hardly moved. The valence-band top is the perfect cell's highest level, moved by HSE06's own step from its k-point to the true top, and the gap of 1.4 eV is HSE06's by our DFT code. The step from the perfect cell's highest filled level to the valence-band top is 0.14 eV, by two HSE06 runs in our DFT code on r²SCAN+rVV10's structures: the perfect supercell at its one k-point, and the crystal's own cell on a k-mesh. Having only one k-point shifts that level, usually downwards through the exact exchange, and counting the step from it cancels that error.", "With r²SCAN+rVV10, VASP also relaxed the states that are stable or nearly so in a larger supercell, of 128 atoms whose images lie 16.6 Å apart, and corrected them likewise. That changed their energies by −0.10 eV at +3, −0.04 eV at +2, −0.02 eV at +1, +0.01 eV at 0 and +0.01 eV at −1. HSE06 wasn't run in that cell, and its energies at those charges are given the same changes.", "As the Fermi level rises through the gap, the defect's charge goes from +1 to 0. (+1/0) lies 1.12 eV above the valence-band top and 0.29 eV below the conduction-band bottom. No negative state was found to be stable in the gap (though the crossing (0/−1) lies only 0.10 eV inside the conduction band).", "Counting from the valence-band top, the study from r²SCAN+rVV10's energies, in the same gap, has (+2/+1) at 0.02 eV; (+1/0) at 1.14 eV.", "At a charge of +1, with two unpaired electrons and 78% of the atoms' spin on one W, it has 4 P at 2.38 Å, where In had 4 P at 2.55 Å. At a charge of 0, with one unpaired electron and 78% of the atoms' spin on one W, it has 4 P at 2.37 Å, where In had 4 P at 2.55 Å.", "The defect's own relaxation in HSE06 gained 0.01 eV at +3, 0.00 eV at +2, 0.00 eV at +1, 0.00 eV at 0, 0.00 eV at −1, 0.00 eV at −2 and 0.00 eV at −3.", "At a charge of 0 the defect can capture a hole from the valence-band top, which frees 1.12 eV. The atoms then move, by 1.5 amu^½ Å in mass-weighted distance, and give 0.11 eV to phonons, so the emission peaks at 1.01 eV. Of that relaxation, 0.05 eV is the correction for the cell's size, mostly for the ions' polarisation beyond it. The motion and its forces are only those within the cell. They relax too little within the cell for the phonons' energy to be told from noise, but by a classical estimate the band is 0.18 eV wide at half its height at 300 K. As it came, that energy is 24 meV, for a Huang–Rhys factor of 4.4, which is only for information. The two states' parabolas cross 2.4 eV up, which is the classical barrier to capture without light. Any error in HSE06's gap passes into these energies. This isn't the light of a transition within W's own d or f shells, which wasn't calculated. With so little relaxation the barrier can't be told from noise either. In our one test, HSE06 put the emission of C in GaN 0.6 eV too low.", "In r²SCAN another spin lay about as low at a charge of 0. The hybrid may not have been run with that spin, so such a charge may be more stable than it seems here.", "The functionals r²SCAN+rVV10, HSE06 and DD-RSH-CAM agree that this defect can turn positive (a donor level), but not on its charges: in r²SCAN+rVV10 it is stable at a charge of +2, +1 and 0; in HSE06 and DD-RSH-CAM at +1 and 0. A level counts here however deep it is, and needn't dope the crystal. The one level that can be compared is (+1/0): r²SCAN+rVV10, HSE06 and DD-RSH-CAM put it 80%, 79% and 86% of the way up their gaps, and differ by 7% of the gap. These results aren't independent: each hybrid starts from r²SCAN+rVV10's structures and spins and tries no other charge, and r²SCAN+rVV10 takes HSE06's band edges. In this comparison HSE06's valence-band top rests on its own step from the supercell's k-point, and DD-RSH-CAM's on r²SCAN's, which can by itself part their levels.", "The remaining notes are on the crystal's structure and ground state.", "At its size, the gap in r²SCAN+rVV10 is typically 20 to 40% too narrow, by our tests, and can be under half the real one."]}, "run_times": {"this_property": ["Our DFT code, r²SCAN single point, 2 runs (2 atoms): 2 s (6×6×6 k-mesh) and 3 s (9×9×9 k-mesh) on 4 vCPUs (Intel Xeon).", "Our DFT code, r²SCAN single point with band energies, 3 runs (2 atoms): from 4 s (7×7×7 k-mesh, bands at 4 k-points) to 7 s (6×6×6 k-mesh, bands at 45 k-points) on 4 vCPUs, summing to 17 s.", "Our DFT code, HSE06 single point with band energies (2 atoms, 7×7×7 k-mesh, bands at 2 k-points): 11 s on 16 vCPUs (AMD EPYC).", "Our DFT code, r²SCAN DFPT Γ-point phonons, permittivity and Born charges with their ground state (2 atoms, 432 k-points, 2,000-point k-mesh for the density and further k-points of its own for the field's response): 14 s on 4 vCPUs (AMD EPYC).", "pydefect, finite-size charge corrections, 46 runs: 2 to 3 s each on 4 vCPUs (AMD EPYC), summing to 1.9 min.", "Our DFT code, HSE06 single point of the perfect supercell for the step to the valence-band top (54 atoms, 1 k-point): 25 s on 16 vCPUs (Intel Xeon).", "Our DFT code, HSE06 single point with band edges for the step to the valence-band top (2 atoms, 576 k-points): 11 s on 16 vCPUs (Intel Xeon).", "Its runs, timed or not, include those on the perfect crystal, and the semilocal search for the defect's structures."]}}